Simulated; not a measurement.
{"formula": "LiCaNp2O8", "space_group": "Cm", "property": "Mössbauer parameters", "of": {"nucleus": "237Np"}, "method": {"name": "r²SCAN", "program": "dft", "known_error": "In our tests its isomer shifts missed 6 measured ones by 6 mm/s on average, of a range of 92."}, "notes": ["The parameters are for atoms at rest. They are calculated with harder PAW data than usual. Velocities are for the γ ray of 59.54 keV. They are calculated without the U, on the structure and in the magnetic order that r²SCAN+U gave. The coupling is eQVzz, for the ground level's tabulated quadrupole moment Q of +3886 mb (Stone, IAEA, INDC(NDS)-0833, 2021). A site's number counts its element's sites in the structure's order.", "The isomer shift is against NpAl₂, from the density at the nucleus by a straight line that is fitted to the measured shifts of 6 sites. So few sites, of which only one is in a metal, make the known error itself unsure. The one of Np(VI) was missed by 16 mm/s when it was left out of the fit. We haven't compared this nucleus's calculated couplings with measured ones.", "Spin–orbit coupling is left out, which can move the gradients at and beside Np. In our tests it moved some heavy elements' by next to nothing, and Bi's in Bi₂Se₃ by over half.", "The gradients are those of the magnetic state, whose order, uneven filling of the orbitals or slight distortion can give a site a gradient or an asymmetry that the structure's symmetry forbids.", "The remaining notes are on the crystal's structure and ground state.", "The ground state's moments on neptunium are the spins alone, without the orbital moments that spin–orbit coupling brings. The real moments on neptunium, and their order, may be quite different, or they may vanish.", "With spin–orbit coupling a gap in r²SCAN+U is usually too narrow, so it needn't be nearer the real one than the gap without.", "r²SCAN+U can choose the wrong magnetic order, or give one to a crystal that really has none.", "With a U, an order of the f orbitals can distort a crystal far more than it really does."], "caution": "The crystal's structure or ground state is in some doubt; see the notes after the results.", "values": {"sites": {"Np1": {"isomer_shift_mm_per_s": -77, "quadrupole_coupling_mm_per_s": null}, "Np2": {"isomer_shift_mm_per_s": -52, "quadrupole_coupling_mm_per_s": null}}, "mean_isomer_shift_mm_per_s": -64}, "structure": {"cell": {"a": 7.085, "b": 6.678, "c": 6.958, "beta": 91.16}, "sites": [["Li", "2a", 0, 0, 0], ["Ca", "2a", 0.0176, 0, 0.5036], ["Np", "2a", 0.5153, 0, 0.2478], ["Np", "2a", 0.5172, 0, 0.7576], ["O", "2a", 0.3372, 0, 0.0188], ["O", "2a", 0.3386, 0, 0.5025], ["O", "2a", 0.6942, 0, 0.4871], ["O", "2a", 0.6967, 0, 0.0042], ["O", "4b", 0.0154, 0.2214, 0.2442], ["O", "4b", 0.0159, 0.2203, 0.7619]], "relaxed_in": "r²SCAN+U (U = 1 eV on Np)", "starting_structure": "a calculated one from the Alexandria database"}, "ground_state": {"method": "r²SCAN+U", "program": "dft", "energy_above_hull_meV_per_atom": 67, "magnetic_order": "ferromagnetic", "kind_of_order_is_decided_in_this_method": false}, "notes_on_the_results": {"notes": ["At Np1 the calculation gives a quadrupole coupling eQVzz of −216.01 mm/s, from Vzz = −110 along c and η = 0.35, with Vzz in 10²¹ V/m².", "At Np2 the calculation gives a quadrupole coupling eQVzz of −181.38 mm/s, from Vzz = −92.7 at 89° to its shortest bond (to O) and η = 0.09, with Vzz in 10²¹ V/m².", "No quadrupole coupling is given as a value, since the f shell may be partly filled, and this calculation can't be relied on for which of its orbitals are filled.", "No hyperfine field is given, since at Np it usually comes mostly from the 5f electrons' orbital moment, which needs spin–orbit coupling.", "The remaining notes are on the crystal's structure and ground state.", "The crystal's relaxation began in space group C2/m with 12 atoms in the primitive cell, and didn't keep that symmetry.", "The magnetic order is undecided, since the lowest states are too close to rank with confidence.", "The electrons with a U may settle in several states, and this is the lowest that a search found in this cell."]}, "run_times": {"this_property": ["r²SCAN single point (12 atoms, 64 k-points, spin-polarised): 46 s on 4 vCPUs (Intel Xeon).", "r²SCAN single point (12 atoms, 256 k-points, spin-polarised): 78 s on 16 vCPUs (Intel Xeon).", "r²SCAN single point with electric field gradients (12 atoms, 256 k-points, spin-polarised, 800 eV cutoff): 2.5 min on 16 vCPUs (Intel Xeon).", "Together these used 63 vCPU-minutes."]}}